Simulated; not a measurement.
{"formula": "Cr2GeC", "space_group": "P6_3/mmc", "property": "magnetocrystalline anisotropy and orbital moments", "method": {"name": "r²SCAN with spin–orbit coupling, in the projected form, by second variation, summed by tetrahedra", "program": "dft", "known_error": "On 20 ferromagnetic metals in our tests, given their measured structures and orders, it had the measured easy direction for 16 and the anisotropy constant within a factor of two for 10, but another order can reverse its sign. r²SCAN has no unique form for spins that can tilt. On 60 random magnets with small cells, in the DFT code but with smearing, older PAW data and coarser k-meshes, the spin–orbit part in its multicollinear form, which we trust less, differed from the projected form's by a median of 21%, and had the other sign for 6. In the projected form, second variation came within 10% of self-consistent runs for 56 of the 58 of those that had both."}, "notes": ["In the calculated order, spins are opposed in all of the Cr–Cr pairs at 2.69 Å and in none at 3.02 Å. The real crystal's pattern can be another.", "The anisotropy is for 0 K, and includes the dipolar energy. We haven't tested the orbital moments against measurements.", "The remaining notes are on the crystal's structure and ground state.", "r²SCAN can give a metal moments that are too large, or that the real one lacks, and can choose the wrong order."], "values": {"anisotropy_constant_MJ_per_m3": -0.13, "anisotropy_energy_meV_per_magnetic_atom": -0.02, "easy_plane_at_right_angles_to": "c", "direction_is_clear_of_the_k_point_error": false, "orbital_moments_μB": {"spins along c": {"Cr": -0.017, "Ge": 0.004}, "spins along a": {"Cr": -0.009, "Ge": -0.001}}}, "structure": {"cell": {"a": 3.024, "c": 12.037}, "sites": [["Cr", "4f", "1/3", "2/3", 0.5851], ["Ge", "2c", "1/3", "2/3", 0.25], ["C", "2a", 0, 0, 0]], "relaxed_in": "r²SCAN", "starting_structure": "a calculated one from the Materials Project"}, "ground_state": {"method": "r²SCAN", "program": "dft", "energy_above_hull_meV_per_atom": 0, "magnetic_order": "antiferromagnetic"}, "notes_on_the_results": {"notes": ["Spin–orbit coupling is added to the collinear state by second variation. In r²SCAN the spin moments within atomic spheres are Cr ±1.95, Ge ±0.09 μB.", "The spins come out lying in the plane at right angles to c. Along c they cost 0.0200 meV per magnetic atom more, so K = −0.135 MJ/m³, to within about 0.068 from the k-points and how they are summed. K is too near its error, so which direction is easier isn't settled.", "In meV per magnetic atom, the energy along a less that along c is made of +0.046 from spin–orbit coupling in second variation with smearing, +0.009 from removing the smearing and −0.075 from the dipolar fields between the atoms (without a sample's shape). Half the change in each element's spin–orbit energy is Cr +0.039, Ge +0.007, C −0.001. That splits what two elements cause together equally between them, and would add up to the first part if second order were exact.", "Orbital moments are means over a site's atoms, projected on orthogonalised (Löwdin) atomic orbitals, in second variation, and positive where parallel to the atom's spin.", "The dipolar part is summed over the spin density of the run without spin–orbit coupling. It leaves out each atom's field on itself, taking an atom to be all the points that lie nearest to it. With touching spheres as the atoms, it would be −0.072 meV per magnetic atom, in place of −0.075.", "In its projected form, r²SCAN sees the spin density only along the direction that is being tested, so a tilt of the spins away from that direction has no exchange field.", "The finest k-mesh has 11,664 points. The directions' energies are summed on it by tetrahedra, which have no smearing but converge more slowly with the k-mesh. The density, the spin and orbital moments and the elements' shares have a Gaussian smearing of 0.1 eV. The PAW data and the cutoff, of 528 eV, are the defaults of the DFT code."]}, "run_times": {"this_property": ["r²SCAN single point (8 atoms, 432 k-points, spin-polarised): 39 s on 4 vCPUs (Intel Xeon).", "NumPy and SciPy, dipolar sum over the spin density: 10 s on 4 vCPUs (Intel Xeon).", "r²SCAN single point with force-theorem magnetic anisotropy, continued from the converged state, 2 runs (8 atoms, 432 k-points, spin-polarised): 5.5 min (3,456-point k-mesh for the non-self-consistent bands) and 11 min (11,664-point k-mesh for the non-self-consistent bands) on 4 vCPUs (Intel Xeon).", "Together these used 68 vCPU-minutes."]}}